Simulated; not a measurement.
{"material": "amorphous Si₇₇Mg₂₃ oxynitride with 43% N", "family": "silicate glasses and oxynitrides", "design": {"base": "Si", "second": "Mg", "second_percent": 23, "third": null, "third_percent": 0, "fourth": null, "fourth_percent": 0, "nitrogen": 43}, "nominal_atomic_percent": {"Mg": 9.36, "N": 25.5, "O": 33.8, "Si": 31.34}, "method": "One cell of this glass, which learned potentials quenched from the melt and DFT then relaxed. One cell's values scatter about the glass's. Springs kept the hot anions from pairing. So fast a quench leaves more disorder than a real glass has, and the composition may really crystallise or unmix. VASP then calculated the cells in r²SCAN+rVV10 at one k-point, without spin. A cell counts as relaxed if no force is over 0.15 eV/Å. A learned potential proposes how the ions follow a strain or a field, and directions in which it slides are pinned. That can leave one cell's modulus a fifth too high. The moduli are Voigt's averages, an upper bound. Neighbours are counted within 1.32 times the cation's usual distance to its three nearest anions, and their means are over the cations. The mean bond length averages each kind of bond's median. The formation energy is from the elements' crystals and molecules, whose runs had their own cutoff and k-meshes, with no correction. The electrons' responses are plain r²SCAN's. The spectrum is of independent electrons on a finer mesh, with the empty bands raised by HSE06's shift. Tauc's line is fitted where α is 30,000 to 200,000 per cm, and no gap is given where it ends well below the cells' lowest transitions. The index is at 633 nm, from ε∞ in a finite field, with that spectrum's dispersion.", "check_against_measurements": {"summary": "Against measurements on dense films and bulk glasses of oxides and oxynitrides, this method's mean error, and its root-mean-square error in a change, were: density 1% low and 5% (45 cases); Young's modulus 18% low and 21% (29 cases); index 1% high and 3% (34 cases); dielectric constant κ 3% low and 37% (76 cases); Tauc gap 13% low and 23% (31 cases, and 1 with no value). Over amorphous materials of all sorts, they were 1% high and 2% for 50 bond lengths, and 1% high and 13% for 53 coordination numbers. No formation energy or thermal conductivity was compared.", "properties": {"density": {"bar": "met", "least_change_taken_as_resolved": "12%"}, "Young's modulus": {"bar": "missed, with an error in a change of 21% (23% among films), against a bar of 11% and 64% for predicting no change", "least_change_taken_as_resolved": "26%"}, "refractive index": {"bar": "missed, with an error in a change of 4.1% among films, against a bar of 3.5% and 19% for predicting no change", "least_change_taken_as_resolved": "7%"}, "dielectric constant κ": {"bar": "missed, with an error in a change of 37% (45% among films), against a bar of 15% and 90% for predicting no change", "least_change_taken_as_resolved": "57%"}, "Tauc gap": {"bar": "missed, with an error in a change of 23%, against a bar of 9% and 39% for predicting no change", "least_change_taken_as_resolved": "26%"}, "mean bond length": {"bar": "missed, with an error in a change of 2.7% among films, against a bar of 2% and 22% for predicting no change", "least_change_taken_as_resolved": "4%"}, "mean coordination number": {"bar": "missed, with an error in a change of 13% (15% among films), against a bar of 10% and 69% for predicting no change", "least_change_taken_as_resolved": "17%"}}}, "atoms_in_the_cell": {"Mg": 9, "N": 26, "O": 34, "Si": 32}, "density_g_per_cm3": 2.894, "youngs_modulus_gpa": 155.155, "mean_coordination": 4.098, "mean_bond_length_angstrom": 1.77, "formation_energy_ev_per_atom": -2.09, "static_dielectric_constant": 8.079, "refractive_index": 1.784, "tauc_gap_ev": 5.26, "bulk_modulus_gpa": 110.085, "shear_modulus_gpa": 61.321, "electronic_dielectric_constant": 3.115, "hse06_gap_between_levels_at_gamma_ev": 4.019, "failures": [], "structure_from_the_learned_potential": {"cubic_cell_side_angstrom": 10.521, "positions_angstrom": {"Mg": [[5.995, 8.66, 7.703], [5.781, 3.037, 10.379], [8.724, 9.49, 7.667], [4.572, 0.679, 7.976], [8.421, 3.587, 5.229], [0.031, 3.001, 2.068], [10.298, 6.478, 9.434], [4.488, 5.353, 1.917], [3.11, 7.99, 2.445]], "N": [[10.208, 1.082, 2.689], [5.918, 10.127, 5.933], [6.086, 6.699, 7.725], [1.429, 4.288, 2.644], [2.058, 4.024, 5.647], [6.102, 6.613, 0.028], [10.115, 4.637, 4.65], [8.397, 0.377, 0.74], [9.939, 7.409, 5.559], [8.713, 7.736, 0.543], [0.697, 9.798, 4.697], [0.92, 5.109, 10.417], [5.188, 7.345, 2.579], [4.018, 7.971, 4.893], [1.902, 8.672, 9.884], [5.674, 4.263, 6.222], [4.483, 5.228, 3.935], [5.113, 4.353, 8.981], [10.199, 8.26, 8.275], [8.173, 5.272, 6.35], [8.174, 5.682, 1.969], [10.146, 2.748, 10.122], [0.339, 5.843, 7.276], [1.728, 3.598, 8.115], [0.203, 10.453, 10.09], [8.597, 9.703, 5.664]], "O": [[4.431, 10.404, 3.62], [0.301, 6.712, 1.972], [6.042, 4.118, 1.484], [1.474, 1.515, 6.014], [7.431, 9.228, 9.123], [2.287, 2.786, 0.162], [4.331, 9.323, 8.556], [6.429, 6.777, 5.084], [6.21, 2.076, 7.892], [1.824, 8.143, 6.51], [4.215, 1.984, 1.828], [8.683, 3.334, 7.912], [8.744, 0.868, 8.484], [3.262, 10.29, 5.992], [6.546, 9.175, 1.13], [4.533, 1.596, 9.806], [3.863, 2.393, 7.141], [4.569, 2.468, 4.327], [1.197, 10.308, 7.612], [8.558, 5.303, 9.768], [3.829, 6.801, 9.263], [2.257, 1.169, 3.392], [7.615, 2.764, 10.117], [1.859, 6.349, 4.499], [9.166, 8.333, 3.22], [1.364, 9.427, 2.142], [2.818, 6.313, 1.513], [8.411, 2.828, 2.21], [7.527, 0.653, 3.581], [4.136, 8.567, 0.6], [3.055, 6.036, 6.88], [6.884, 3.862, 3.934], [7.873, 1.708, 6.011], [2.709, 0.311, 0.65]], "Si": [[1.625, 10.406, 6.041], [1.399, 5.534, 1.487], [2.271, 2.723, 6.682], [0.953, 0.175, 3.256], [5.282, 6.041, 9.033], [5.153, 3.436, 7.587], [6.632, 5.806, 6.42], [3.553, 8.345, 9.599], [1.211, 3.592, 9.759], [3.872, 1.405, 3.313], [1.473, 9.855, 0.555], [7.738, 6.273, 0.372], [7.379, 4.157, 2.381], [7.388, 0.213, 5.203], [7.828, 1.991, 7.645], [8.755, 3.668, 9.525], [9.282, 7.125, 2.12], [2.769, 7.078, 5.646], [5.134, 6.779, 4.125], [0.754, 9.398, 8.851], [9.673, 8.831, 4.728], [1.26, 4.743, 4.268], [1.789, 4.984, 7.073], [3.434, 1.692, 0.419], [9.458, 1.096, 10.056], [0.36, 7.508, 6.929], [4.501, 9.671, 5.105], [5.273, 3.945, 4.592], [5.556, 7.909, 1.108], [7.842, 9.298, 0.188], [8.556, 1.093, 2.357], [9.634, 5.736, 5.825]]}}, "structure_relaxed_by_dft": {"cubic_cell_side_angstrom": 10.514, "positions_angstrom": {"Mg": [[5.981, 8.649, 7.695], [5.792, 3.027, 10.369], [8.698, 9.481, 7.664], [4.598, 0.677, 7.971], [8.43, 3.565, 5.192], [0.021, 3.011, 2.082], [10.276, 6.483, 9.433], [4.467, 5.346, 1.918], [3.089, 7.991, 2.437]], "N": [[10.208, 1.082, 2.675], [5.912, 10.143, 5.944], [6.098, 6.688, 7.723], [1.447, 4.288, 2.626], [2.063, 4.026, 5.643], [6.092, 6.623, 0.028], [10.127, 4.628, 4.635], [8.377, 0.382, 0.741], [9.919, 7.396, 5.553], [8.705, 7.733, 0.535], [0.689, 9.791, 4.699], [0.92, 5.114, 10.393], [5.147, 7.354, 2.586], [4.027, 7.967, 4.918], [1.893, 8.669, 9.88], [5.664, 4.256, 6.221], [4.479, 5.214, 3.929], [5.105, 4.346, 8.984], [10.176, 8.254, 8.273], [8.164, 5.237, 6.321], [8.165, 5.687, 1.971], [10.157, 2.749, 10.122], [0.332, 5.834, 7.27], [1.726, 3.588, 8.103], [0.181, 10.442, 10.093], [8.588, 9.694, 5.661]], "O": [[4.44, 10.385, 3.619], [0.301, 6.711, 1.962], [6.042, 4.121, 1.472], [1.477, 1.51, 6.009], [7.411, 9.225, 9.121], [2.322, 2.809, 0.159], [4.319, 9.319, 8.538], [6.428, 6.756, 5.069], [6.218, 2.08, 7.888], [1.805, 8.148, 6.506], [4.226, 1.97, 1.83], [8.7, 3.339, 7.911], [8.74, 0.866, 8.473], [3.258, 10.276, 5.991], [6.547, 9.166, 1.159], [4.551, 1.575, 9.801], [3.864, 2.38, 7.139], [4.567, 2.453, 4.338], [1.195, 10.312, 7.621], [8.542, 5.295, 9.764], [3.828, 6.803, 9.25], [2.264, 1.163, 3.397], [7.629, 2.742, 10.116], [1.869, 6.353, 4.49], [9.163, 8.344, 3.203], [1.381, 9.414, 2.152], [2.816, 6.318, 1.497], [8.417, 2.835, 2.211], [7.521, 0.663, 3.58], [4.13, 8.577, 0.597], [3.046, 6.04, 6.882], [6.875, 3.843, 3.927], [7.877, 1.717, 6.001], [2.683, 0.328, 0.647]], "Si": [[1.621, 10.389, 6.046], [1.399, 5.535, 1.468], [2.273, 2.721, 6.673], [0.953, 0.177, 3.262], [5.277, 6.034, 9.028], [5.149, 3.431, 7.587], [6.631, 5.79, 6.415], [3.543, 8.347, 9.591], [1.225, 3.593, 9.752], [3.878, 1.392, 3.316], [1.456, 9.85, 0.559], [7.723, 6.273, 0.371], [7.376, 4.158, 2.378], [7.385, 0.22, 5.2], [7.838, 2.0, 7.637], [8.767, 3.662, 9.527], [9.273, 7.127, 2.111], [2.766, 7.084, 5.648], [5.123, 6.766, 4.123], [0.738, 9.393, 8.851], [9.658, 8.82, 4.722], [1.28, 4.741, 4.252], [1.786, 4.981, 7.074], [3.443, 1.687, 0.418], [9.44, 1.107, 10.057], [0.342, 7.502, 6.927], [4.504, 9.662, 5.113], [5.268, 3.933, 4.593], [5.542, 7.911, 1.119], [7.828, 9.297, 0.195], [8.553, 1.092, 2.353], [9.624, 5.719, 5.814]]}}, "run_times": ["melt and quench on the learned potential PET-MAD-S 1.6 (with VASP's single points, to correct its pressure), 6 runs (101 to 103 atoms): 4,157 to 6,533 s each on 4 vCPUs (AMD EPYC, Intel Xeon).", "r²SCAN+rVV10 relaxation in VASP, 6 runs (101 to 103 atoms): 209 to 310 s each on 16 vCPUs (AMD EPYC, Intel Xeon).", "r²SCAN response to a field in VASP, 4 runs (101 to 103 atoms): 407 to 1,115 s each on 16 vCPUs (AMD EPYC, Intel Xeon).", "r²SCAN+rVV10 force constants in VASP, 4 runs (101 to 103 atoms): 454 to 804 s each on 16 vCPUs (AMD EPYC, Intel Xeon).", "r²SCAN+rVV10 elastic constants in VASP, 6 runs (101 to 103 atoms): 683 to 1,232 s each on 16 vCPUs (AMD EPYC, Intel Xeon).", "HSE06 levels in VASP, 4 runs (101 to 103 atoms): 119 to 197 s each on 16 vCPUs (AMD EPYC).", "r²SCAN optical spectrum in VASP, 4 runs (101 to 103 atoms): 528 to 727 s each on 16 vCPUs (AMD EPYC)."]}